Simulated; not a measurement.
{"formula": "SrCa(CO3)2", "space_group": "Pmc2_1", "property": "point defect", "of": {"defect": "Ca on Sr's site"}, "method": {"name": "HSE06 supercell at one k-point, with the atoms held where r²SCAN left them after a search in PBEsol, and corrected for its size", "program": "VASP 6.6.1, with our DFT code for the band gap and the permittivities, and pydefect 0.10.1 for the correction", "known_error": "This sort of defect wasn't checked systematically, but donors' levels deeper than 0.1 eV were 0.3 eV from measured ones on average, and anion vacancies' 0.5 eV."}, "notes": ["Charges from +2 to −2 were calculated, in a supercell of 80 atoms whose images lie 10.5 Å apart. There, at one mean-value k-point, away from Γ, VASP relaxed 16 defect structures with PBEsol, and then, with r²SCAN, the best at each charge that the defect held. A relaxation stops, often at its first step in the second functional, once it is predicted to gain under 4 meV more in the first or 8 meV in the second, and that gain is counted. One that runs out of steps may have up to 50 meV left. The size correction (after Kumagai and Oba) uses a static permittivity of 6.3 to 9.4 by axis.", "An electron that might trap itself beside it wasn't sought.", "The remaining notes are on the crystal's structure and ground state.", "The gap in r²SCAN is typically 20 to 30% too narrow, by our tests."], "caution": "Some of these results are doubtful; see the notes after them.", "values": {"stable_charges": null, "transition_levels": null}, "structure": {"cell": {"a": 5.246, "b": 6.393, "c": 7.343}, "sites": [["Sr", "2a", 0, 0.1115, 0], ["Ca", "2b", 0.5, 0.4823, 0.2947], ["C", "2a", 0, 0.4139, 0.5835], ["C", "2b", 0.5, 0.0383, 0.3222], ["O", "2a", 0, 0.2436, 0.6702], ["O", "2b", 0.5, 0.1504, 0.881], ["O", "4c", 0.211, 0.4923, 0.041], ["O", "4c", 0.2884, 0.1372, 0.2967]], "relaxed_in": "r²SCAN", "starting_structure": "a calculated one from the Materials Project"}, "ground_state": {"method": "r²SCAN", "program": "our DFT code", "energy_above_hull_meV_per_atom": 3, "magnetic_order": "none"}, "notes_on_the_results": {"notes": ["VASP then ran HSE06 on four of the defect's structures and on the perfect cell, with the atoms held. Those are the states that were stable in r²SCAN or might become so, and the hybrid hasn't tested any other charge. The valence-band top is the perfect cell's highest level, moved by r²SCAN's step from its k-point to the true top, and the gap of 6.8 eV is HSE06's by our DFT code.", "Its levels in HSE06 aren't settled, since the study in r²SCAN, with self-interaction taken out, traps a hole on it, and the hybrid binds it less than that study does, and by under 0.6 eV if at all, on a structure from that study.", "Counting from the valence-band top, the study from r²SCAN's energies, in the same gap, has (+1/0) at 1.07 eV; (0/−2) at 5.72 eV. That study's energy at a charge of +1 isn't plain r²SCAN's, whose self-interaction tends to spread a carrier. The trapped hole's energy is taken from its orbital, as calculated in the same structure without that carrier. Not all of that study's levels are settled.", "These further numbers aren't settled. By HSE06's own states, at +1, 0, −1 and −2, (+1/0) lies 0.04 eV above the valence-band top, and (0/−2) lies 0.93 eV below the conduction-band bottom."]}, "run_times": {"this_property": ["Our DFT code, r²SCAN single point (20 atoms, 54 k-points): 20 s on 4 vCPUs (AMD EPYC).", "Our DFT code, HSE06 single point with band energies (20 atoms, 24 k-points, bands at 2 k-points): 55 s on 16 vCPUs (AMD EPYC).", "Our DFT code, r²SCAN single point with band energies (20 atoms, 72 k-points, bands at 4 k-points): 20 s on 4 vCPUs (AMD EPYC).", "Our DFT code, r²SCAN DFPT Γ-point phonons, permittivity and Born charges with their ground state (20 atoms, 54 k-points, further k-points of its own for the field's response): 51 s on 16 vCPUs (AMD EPYC).", "pydefect, finite-size charge corrections, 26 runs: 2 to 6 s each on 4 vCPUs, summing to 74 s.", "Its runs, timed or not, include those on the perfect crystal, and the semilocal search for the defect's structures."]}}